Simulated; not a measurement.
{"formula": "CaPdTe", "space_group": "P6_3mc", "property": "optical response and colour of a metal", "method": {"name": "r²SCAN", "program": "dft", "known_error": "In our tests on 21 metals, its reflectance near 633 nm missed the measured one by 4 percentage points in the median, but by 19 to 28 in copper, TiN and AuAl₂, and in an earlier test by 38 in VN."}, "notes": ["The spectrum is that of independent particles, without local fields or spin–orbit coupling. The free electrons' damping isn't calculated, but taken as 0.1 eV. The transitions between bands are smeared by 0.1 eV, and their lifetimes, which would smooth peaks and dips, are left out.", "A reflectance is a flat surface's at normal incidence, and the colour is that of its mirror reflection in daylight. They and ε are means over polarisations. The film is free-standing and has that mean ε, and the sunlight is AM1.5G. The sphere is far smaller than the wavelength, and a value for a range is a mean over photon energy."], "caution": "Some of these results are doubtful; see the notes after them.", "structure": {"cell": {"a": 4.58, "c": 7.958}, "sites": [["Ca", "2a", 0, 0, 0], ["Pd", "2b", "1/3", "2/3", 0.2454], ["Te", "2b", "1/3", "2/3", 0.752]], "relaxed_in": "r²SCAN", "starting_structure": "a calculated one from the Alexandria database"}, "values": {"unscreened_plasma_energy_of_free_electrons_eV": null, "polarisation_of_plasmon_and_onset": "none, as they are those of the mean ε", "lowest_plasmon_eV": null, "interband_onset_eV": null, "reflectance_percent": {"450 nm": 43, "550 nm": 46, "633 nm": 41, "650 nm": 40}, "permittivity_at_633_nm": {"ε1": 19, "ε2": 6.2}, "interband_ε2": {"0.5 eV": 3.5, "0.75 eV": 2.8, "1 eV": 2.6, "1.25 eV": 2.8, "1.5 eV": 3.7, "2 eV": 7.8, "3 eV": 13, "5 eV": 5.6}, "colour_CIELAB": {"L*": 73, "a*": -2, "b*": 3, "C*": 3}, "sunlight_absorbed_by_an_opaque_piece_percent": 62, "daylight_through_a_10_nm_film_percent": 27, "width_of_hyperbolic_range_eV": 0.0, "absorption_of_a_small_sphere_in_water_um2_per_um3": {"400 to 700 nm": 10, "700 to 1350 nm": 1.4}, "mean_interband_ε2_from_800_to_2500_nm": 3.0}, "ground_state": {"method": "r²SCAN", "program": "dft", "energy_above_hull_meV_per_atom": 79, "magnetic_order": "none"}, "notes_on_the_results": {"notes": ["In this method it is a semimetal, whose few free carriers depend on how the Fermi level is smeared. Their plasma energy comes out about 0.2 eV (0.2 across c and 0.1 along c), which is too rough to count as a value, and the plasmon gets none either.", "Up to 8 eV, the mean ε₂ of the transitions between bands has local peaks of 16 at 2.3 eV, 6.3 at 5.6 eV and 9.2 at 7.0 eV. It is already over 1 at 0.3 eV, the lowest energy that is looked at, so no onset is given.", "At 633 nm, depending on the polarisation, it reflects 40% across c and 45% along c, a contrast of 5 points.", "Between 0.5 and 5 eV, a small sphere of it in water absorbs with its most prominent peak at 4.34 eV, where its cross-section for each volume is 54 μm² per μm³ and ε is −1.1 + 4.0i for the polarisation that absorbs most. The sphere's plasmon needs ε₁ near −3.5 and a small ε₂.", "From 6.99 eV to 7.85 eV, ε₁ is negative for one polarisation and positive for another, and that is the widest of several such stretches. But to count as hyperbolic it has to be larger in size than ε₂ in both, and no such range is 0.05 eV wide. Within that stretch it comes nearest at 7.51 eV, where ε is −1.8 + 4.9i across c and 1.6 + 4.5i along c.", "The remaining notes are on the crystal's structure and ground state.", "The ground state's bands, in r²SCAN, touch or overlap only slightly, and that functional can close a real gap."]}, "run_times": {"this_property": ["r²SCAN single point with independent-particle optics (6 atoms, 600 k-points, 105 bands, k·p interpolation between the k-points): 84 s on 4 vCPUs (AMD EPYC)."]}}